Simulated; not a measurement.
{"step": "CH2CH(CH2)O* → CH2CHCH2* + O*", "face": "Ir(111)", "about": "Part of a network of reactions for the thermal atomic layer deposition of Ir on itself. The slab was cut from the crystal at rev-vdW-DF2's lattice (a = 3.859 Å), and is 11.1 Å thick, with its lowest 67% of atoms held. In rev-vdW-DF2's tests of this slab with Cl, CO and an adatom, a finer k-mesh than the energies' moved an energy of adsorption by up to 0.02 eV (1.0%), a wider cell (where the site was the same) by 0.05 eV (2.3%), and more held layers by 0.06 eV (2.9%), where the percentages are of those energies' mean size.", "method": "Plane-wave PAW DFT in our DFT code. rev-vdW-DF2 made the structures and vibrations, from starts that learned potentials proposed, and r²SCAN+rVV10, optB88-vdW and RPBE are single points on those structures. optB88-vdW is close kin to rev-vdW-DF2, so their agreement shows little, and RPBE has no dispersion, so it binds large fragments too weakly. A star marks what is adsorbed. Each fragment is alone in its cell on a clean face, where a film that grows is crowded and rough. Energies are electronic, with no zero-point energy unless they say so. The slab is Ir96, with its lowest 64 atoms held, in a cell of 1.03 nm² by 27.5 Å, with a dipole correction. Its k-mesh is 2×2 shifted for structures and 3×3 shifted for energies, which are extrapolated from a Gaussian smearing of 0.2 eV. Each energy had a search for lower electronic states. rev-vdW-DF2's also tested for a magnet, and the other methods have spin only where it found one. Wavenumbers are with the slab held still, so by the reduced mass the stretch of a bond to one of its atoms is too low, by up to about half where that atom is much the lighter. Reactants and products are each at their lowest found, and apart, from runs that aren't among those timed here. Atoms count as bonded within 1.22 times the sum of their covalent radii plus 0.1 Å, and hollows of different stacking aren't told apart.", "search": "The learned potential PET-MAD began 18 scans and 40 guesses with the bonds half made, and refined the lowest, which it also tried at 24 other places. Another learned potential climbed from 32 copies of the lowest tops. DFT tried 3 of the lowest paths, and a lower one may exist. Moves between sites and conformers are taken to be faster than the step. One calculator jumped between all these structures, which is the likely cause of any warning on its trajectory's energy.", "known_errors": ["Against 15 barriers of small molecules on Ru, Rh, Ir and NiAl, derived from measurements (three are those of functionals that match molecular beams, one of them RPBE), the mean absolute error was 0.41 eV (46% of the mean size) in rev-vdW-DF2, 0.50 (55%) in r²SCAN+rVV10, 0.35 (39%) in optB88-vdW and 0.16 (18%) in RPBE. On average rev-vdW-DF2 put the 7 from the gas 0.56 eV (77%) too low, the 5 splittings on the surface 0.29 eV (31%) too low and the 3 recombinations 0.28 eV (22%) too high. In rev-vdW-DF2, 29 differences between them of over 0.2 eV (0.87 on average) were 58% off, and 86% had the right sign. So rev-vdW-DF2 missed our pass mark (0.2 eV and 25%, with differences under 50% off and 85% right in sign). RPBE met it. Trends between faces are barely tested. No measured case had a halogen, a precursor or a large ligand, or was on Mo or a silicide.", "A random 162 steps were searched again on PET-MAD alone, about three times as hard and from another seed. In rev-vdW-DF2 its top was over 0.1 eV lower (about 14% of a typical barrier) in 24, and that much higher in 11. Only 10 of the lower ones were converged saddles that lead to the products, and those were at most 0.5 eV lower.", "As a test of the program alone, VASP made r²SCAN+rVV10 single points on the same structures for 1099 steps of smaller fragments without spin. Its barriers differed from our DFT code's by a mean 0.004 eV (0.6% of their mean size), and by at most 0.03."], "outcome": "The top is a saddle that was converged on DFT's forces, with a negative curvature along its mode. DFT relaxations from its two sides gave the structures before and after it. Those could stop at 0.05 eV/Å, so either may be a shelf and no true minimum.", "top_above_the_reactants_eV": {"rev-vdW-DF2": 1.11, "r²SCAN+rVV10": 1.13, "optB88-vdW": 1.1, "RPBE": 1.23, "range": "0.13 eV, 11% of their mean size (0.03 eV without RPBE)"}, "reaction_energy_eV": {"rev-vdW-DF2": -0.39, "r²SCAN+rVV10": -0.48, "optB88-vdW": -0.37, "RPBE": -0.33, "range": "0.15 eV, 38% of their mean size (0.11 eV without RPBE)", "signs": "agree"}, "rates": {"about": "By transition-state theory, at kT/h over the highest in free energy of the top and the two sides, with no tunnelling, diffusion or count of equivalent paths. Where two fragments meet, a constant is per site, and is to be multiplied by both coverages. The adsorbate's atoms vibrate harmonically on a rigid slab, with imaginary modes and those under 50 cm⁻¹ raised to that, which understates the entropy of what is loosely bound.", "°C": [200, 300, 400], "forward": {"rev-vdW-DF2_zero_point_change_to_the_top_eV": -0.07, "rev-vdW-DF2_prefactor_over_the_top_at_300_°C_per_s": "1.3e+13", "log10_rate_constant_per_s": {"rev-vdW-DF2": [2.0, 4.0, 5.4], "r²SCAN+rVV10": [1.7, 3.8, 5.2], "optB88-vdW": [2.0, 4.0, 5.5], "RPBE": [0.7, 3.0, 4.5], "range": [1.3, 1.0, 1.0], "range_without_RPBE": [0.3, 0.2, 0.3]}}, "backward": {"rev-vdW-DF2_zero_point_change_to_the_top_eV": -0.02, "rev-vdW-DF2_prefactor_over_the_top_at_300_°C_per_s": "1.9e+12", "log10_rate_constant_per_s": {"rev-vdW-DF2": [-3.5, -0.7, 1.2], "r²SCAN+rVV10": [-4.7, -1.7, 0.4], "optB88-vdW": [-3.1, -0.4, 1.5], "RPBE": [-4.1, -1.2, 0.8], "range": [1.6, 1.3, 1.1], "range_without_RPBE": [1.6, 1.3, 1.1]}}}, "in_rev-vdW-DF2": {"apart": {"CH2CH(CH2)O*": "C to 1 Ir (×2); O to 1 Ir", "CH2CHCH2*": "C to 1 Ir (×2)", "O*": "O to 3 Ir"}, "along_the_path": {"before": {"eV_against_the_top_on_the_structures_mesh": -0.34, "parting_C4–O9_Å": 1.49, "bonded": "C to 1 Ir (×2); O to 2 Ir"}, "top": {"eV_against_the_top_on_the_structures_mesh": 0.0, "parting_C4–O9_Å": 1.93, "bonded": "C to 1 Ir (×2); O to 3 Ir"}, "after": {"eV_against_the_top_on_the_structures_mesh": -1.12, "parting_C4–O9_Å": 2.78, "bonded": "C to 1 Ir (×3); O to 3 Ir"}}, "at_the_top": {"bonds_to_the_slab_Å": {"C1–Ir(s)": [2.14], "C6–Ir(s)": [2.16], "O9–Ir(s)": [2.01, 2.16, 2.25]}, "own_bonds_Å": {"C1–H2": 1.1, "C1–H3": 1.1, "C1–C4": 1.46, "C4–H5": 1.1, "C4–C6": 1.47, "C6–H7": 1.11, "C6–H8": 1.1}, "bader_charge_e": -0.66, "bader_charges_e": {"C1": -0.1, "H2": 0.04, "H3": 0.04, "C4": 0.12, "H5": 0.07, "C6": -0.12, "H7": 0.06, "H8": 0.03, "O9": -0.79}, "work_function_eV": {"clean": 5.75, "with_it": 4.85}, "d_band_centre_of_the_bonded_atoms_when_clean_eV": -2.13, "largest_move_of_a_slab_atom_Å": 0.25, "wavenumbers_cm-1": "404i 124 149 193 320 368 391 450 469 551 637 746 885 923 961 1032 1051 1104 1170 1332 1376 1408 2900 2917 3014 3030 3039", "structure_Å": "C1 0.00 0.00 2.27; H2 0.98 0.04 2.76; H3 -0.45 -1.01 2.35; C4 -0.93 1.07 2.63; H5 -0.69 1.72 3.48; C6 -2.34 0.93 2.24; H7 -2.70 -0.05 2.60; H8 -2.97 1.73 2.63; O9 -0.11 2.33 1.42; Ir(s) 0.15 0.56 0.21; Ir(s) -2.64 0.68 0.12; Ir(s) -1.32 3.11 0.02; Ir(s) 1.49 3.06 0.03"}}, "run_times": ["a search for a fragment's poses with the learned potential PET-MAD (105 atoms): 765 s on 16 vCPUs (AMD EPYC).", "a search for a step's saddles with the learned potential PET-MAD (105 atoms): 1,653 s on 16 vCPUs (AMD EPYC).", "rev-vdW-DF2 search for a saddle and its ends in our DFT code, with the learned potential PET-MAD choosing the steps (105 atoms): 1,967 s on 16 vCPUs (AMD EPYC).", "rev-vdW-DF2 relaxation of a slab in our DFT code (96 atoms): 58 s on 16 vCPUs (AMD EPYC).", "rev-vdW-DF2 single point on a slab in our DFT code, with a search for lower electronic states, 3 runs (96 to 105 atoms): 30 to 798 s each on 16 vCPUs (AMD EPYC).", "r²SCAN+rVV10 single point on a slab in our DFT code, with a search for lower electronic states, 2 runs (96 to 105 atoms): 206 to 341 s each on 16 vCPUs (AMD EPYC).", "optB88-vdW single point on a slab in our DFT code, with a search for lower electronic states, 2 runs (96 to 105 atoms): 52 to 149 s each on 16 vCPUs (AMD EPYC, Intel Xeon).", "RPBE single point on a slab in our DFT code, with a search for lower electronic states, 2 runs (96 to 105 atoms): 39 to 92 s each on 16 vCPUs (AMD EPYC).", "searches for saddles and their ends with a learned potential, and not DFT (105 atoms): 19 s on one shared H100.", "rev-vdW-DF2 force constants of an adsorbate by finite differences in our DFT code, 2 runs (105 atoms): 728 to 1,197 s each on 16 vCPUs (AMD EPYC)."]}